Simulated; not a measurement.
{"step": "SiCl3I* → SiCl3* + I*", "face": "NiSi(111)", "about": "Part of a network of reactions for the thermal atomic layer deposition of NiSi on itself. The slab was cut from the crystal at rev-vdW-DF2's lattice (a = 5.156, b = 3.364, c = 5.600 Å), and is 8.2 Å thick, with its lowest 57% of atoms held and Ni and Si outermost. In rev-vdW-DF2 it had the lowest surface energy, by only 1 to 3%, of 39 endings of 9 low-index faces that aren't polar, each in its smallest cell, at chemical potentials midway between those of the film's equilibria with its two neighbouring solids. In rev-vdW-DF2's tests of this slab with Cl, CO and an adatom, a finer k-mesh than the energies' moved an energy of adsorption by up to 0.01 eV (0.8%), a wider cell (where the site was the same) by 0.009 eV (0.7%), and more held layers by 0.03 eV (2.3%), where the percentages are of those energies' mean size.", "method": "Plane-wave PAW DFT in our DFT code. rev-vdW-DF2 made the structures and vibrations, from starts that learned potentials proposed, and r²SCAN+rVV10, optB88-vdW and RPBE are single points on those structures. optB88-vdW is close kin to rev-vdW-DF2, so their agreement shows little, and RPBE has no dispersion, so it binds large fragments too weakly. A star marks what is adsorbed. Each fragment is alone in its cell on a clean face, where a film that grows is crowded and rough. Energies are electronic, with no zero-point energy unless they say so. The slab is Ni42Si48, with its lowest 51 atoms held, in a cell of 1.16 nm² by 27.5 Å, with a dipole correction. Its k-mesh is 2×2 shifted for structures and 3×3 shifted for energies, which are extrapolated from a Gaussian smearing of 0.2 eV. Each energy had a search for lower electronic states. rev-vdW-DF2's also tested for a magnet, and the other methods have spin only where it found one. Wavenumbers are with the slab held still, so by the reduced mass the stretch of a bond to one of its atoms is too low, by up to about half where that atom is much the lighter. Reactants and products are each at their lowest found, and apart, from runs that aren't among those timed here. For a metal complex that any cycle doses, a whole silane, H2, O2, O3 and N2O, that is only among the forms in which it lands from the gas. Free molecules and solids were relaxed in rev-vdW-DF2 too, in cells and meshes of their own, and each method has one cutoff for them and the slab. Atoms count as bonded within 1.22 times the sum of their covalent radii plus 0.1 Å, and hollows of different stacking aren't told apart.", "search": "The learned potential PET-MAD began 18 scans and 40 guesses with the bonds half made, and refined the lowest, which it also tried at 24 other places. Another learned potential climbed from 32 copies of the lowest tops. DFT tried 4 of the lowest paths, and a lower one may exist. Moves between sites and conformers are taken to be faster than the step. One calculator jumped between all these structures, which is the likely cause of any warning on its trajectory's energy.", "known_errors": ["Against 15 barriers of small molecules on Ru, Rh, Ir and NiAl, derived from measurements (three are those of functionals that match molecular beams, one of them RPBE), the mean absolute error was 0.41 eV (46% of the mean size) in rev-vdW-DF2, 0.50 (55%) in r²SCAN+rVV10, 0.35 (39%) in optB88-vdW and 0.16 (18%) in RPBE. On average rev-vdW-DF2 put the 7 from the gas 0.56 eV (77%) too low, the 5 splittings on the surface 0.29 eV (31%) too low and the 3 recombinations 0.28 eV (22%) too high. In rev-vdW-DF2, 29 differences between them of over 0.2 eV (0.87 on average) were 58% off, and 86% had the right sign. So rev-vdW-DF2 missed our pass mark (0.2 eV and 25%, with differences under 50% off and 85% right in sign). RPBE met it. Trends between faces are barely tested. No measured case had a halogen, a precursor or a large ligand, or was on Mo or a silicide.", "A random 162 steps were searched again on PET-MAD alone, about three times as hard and from another seed. In rev-vdW-DF2 its top was over 0.1 eV lower (about 14% of a typical barrier) in 24, and that much higher in 11. Only 10 of the lower ones were converged saddles that lead to the products, and those were at most 0.5 eV lower.", "As a test of the program alone, VASP made r²SCAN+rVV10 single points on the same structures for 1099 steps of smaller fragments without spin. Its barriers differed from our DFT code's by a mean 0.004 eV (0.6% of their mean size), and by at most 0.03."], "outcome": "The top is a saddle that was converged on DFT's forces, with a negative curvature along its mode. DFT relaxations from its two sides gave the structures before and after it. Those could stop at 0.05 eV/Å, so either may be a shelf and no true minimum.", "top_above_the_reactants_eV": {"rev-vdW-DF2": 0.43, "r²SCAN+rVV10": 0.47, "optB88-vdW": 0.45, "RPBE": 0.64, "range": "0.21 eV, 42% of their mean size (0.04 eV without RPBE)"}, "top_above_the_free_molecule_eV": {"rev-vdW-DF2": -0.14, "r²SCAN+rVV10": -0.14, "optB88-vdW": -0.22, "RPBE": 0.86, "range": "1.08 eV, 318% of their mean size (0.08 eV without RPBE)", "signs": "differ, but only by RPBE's"}, "reaction_energy_eV": {"rev-vdW-DF2": -1.64, "r²SCAN+rVV10": -1.79, "optB88-vdW": -1.65, "RPBE": -1.45, "range": "0.34 eV, 21% of their mean size (0.15 eV without RPBE)", "signs": "agree"}, "rates": {"about": "By transition-state theory, at kT/h over the highest in free energy of the top and the two sides, with no tunnelling, diffusion or count of equivalent paths. Where two fragments meet, a constant is per site, and is to be multiplied by both coverages. The adsorbate's atoms vibrate harmonically on a rigid slab, with imaginary modes and those under 50 cm⁻¹ raised to that, which understates the entropy of what is loosely bound.", "°C": [200, 300, 400], "forward": {"rev-vdW-DF2_zero_point_change_to_the_top_eV": -0.02, "rev-vdW-DF2_prefactor_over_the_top_at_300_°C_per_s": "2.6e+12", "log10_rate_constant_per_s": {"rev-vdW-DF2": [8.0, 8.8, 9.4], "r²SCAN+rVV10": [7.6, 8.5, 9.1], "optB88-vdW": [7.8, 8.6, 9.2], "RPBE": [5.8, 7.0, 7.8], "range": [2.2, 1.8, 1.6], "range_without_RPBE": [0.4, 0.3, 0.3]}}, "backward": {"rev-vdW-DF2_zero_point_change_to_the_top_eV": -0.01, "rev-vdW-DF2_prefactor_over_the_top_at_300_°C_per_s": "3.3e+12", "log10_rate_constant_per_s": {"rev-vdW-DF2": [-9.4, -5.5, -2.8], "r²SCAN+rVV10": [-11.4, -7.2, -4.2], "optB88-vdW": [-9.7, -5.8, -3.1], "RPBE": [-9.6, -5.7, -3.0], "range": [2.0, 1.7, 1.4], "range_without_RPBE": [2.0, 1.7, 1.4]}}, "from_the_gas": {"about": "Of an ideal gas that is trapped at every collision, and then either leaves or takes this step, on 15 sites a nm².", "collisions_per_site_and_s_at_10_Pa": [5000.0, 4500.0, 4200.0], "log10_chance_per_collision": {"rev-vdW-DF2": [-3.2, -3.3, -3.3], "r²SCAN+rVV10": [-3.2, -3.2, -3.3], "optB88-vdW": [-2.4, -2.6, -2.7], "RPBE": [-13.9, -12.1, -10.8], "range": [11.5, 9.5, 8.1], "range_without_RPBE": [0.8, 0.7, 0.6]}}}, "in_rev-vdW-DF2": {"apart": {"SiCl3I*": "no bond to the slab", "SiCl3*": "Si to 1 Si", "I*": "I to 1 Si"}, "along_the_path": {"before": {"eV_against_the_top_on_the_structures_mesh": -0.38, "parting_Si2–I5_Å": 2.46, "bonded": "no bond to the slab"}, "top": {"eV_against_the_top_on_the_structures_mesh": 0.0, "parting_Si2–I5_Å": 2.65, "bonded": "I to 1 Si"}, "after": {"eV_against_the_top_on_the_structures_mesh": -1.61, "parting_Si2–I5_Å": 3.96, "bonded": "Cl to 1 Si; Si to 1 Si; I to 1 Si"}}, "at_the_top": {"bonds_to_the_slab_Å": {"I5–Si(s)": [2.74]}, "own_bonds_Å": {"Cl1–Si2": 2.06, "Si2–Cl3": 2.08, "Si2–Cl4": 2.05, "Si2–I5": 2.65}, "bader_charge_e": -0.12, "bader_charges_e": {"Cl1": -0.72, "Si2": 2.28, "Cl3": -0.71, "Cl4": -0.72, "I5": -0.25}, "work_function_eV": {"clean": 4.92, "with_it": 4.86}, "largest_move_of_a_slab_atom_Å": 0.11, "wavenumbers_cm-1": "100i 15 22 25 35 66 90 97 126 138 189 243 430 506 555", "structure_Å": "Cl1 0.00 0.00 2.79; Si2 1.82 0.91 3.14; Cl3 1.62 1.46 5.14; Cl4 3.39 -0.40 3.14; I5 2.50 3.38 2.45; Si(s) 3.48 3.32 -0.11"}}, "notes": ["SiCl3I* is taken as it lands from the gas, with no full bond from its Si to the slab. A form with one may be much lower, and may be the one in which it lands on another face.", "In RPBE the reactant lies above the free molecule at this structure, so that method's rates here mean little."], "run_times": ["a search for a fragment's poses with the learned potential PET-MAD (95 atoms): 809 s on 16 vCPUs (Intel Xeon).", "a search for a step's saddles with the learned potential PET-MAD (95 atoms): 789 s on 16 vCPUs (Intel Xeon).", "rev-vdW-DF2 search for a saddle and its ends in our DFT code, with the learned potential PET-MAD choosing the steps, 2 runs (95 atoms): 809 to 1,174 s each on 16 vCPUs (AMD EPYC).", "rev-vdW-DF2 relaxation of a slab in our DFT code (90 atoms): 40 s on 16 vCPUs (AMD EPYC).", "rev-vdW-DF2 single point on a slab in our DFT code, with a search for lower electronic states, 3 runs (90 to 95 atoms): 25 to 1,009 s each on 16 vCPUs (AMD EPYC, Intel Xeon).", "r²SCAN+rVV10 single point on a slab in our DFT code, with a search for lower electronic states, 2 runs (90 to 95 atoms): 171 to 830 s each on 16 vCPUs (AMD EPYC, Intel Xeon).", "optB88-vdW single point on a slab in our DFT code, with a search for lower electronic states, 2 runs (90 to 95 atoms): 38 to 56 s each on 16 vCPUs (AMD EPYC).", "RPBE single point on a slab in our DFT code, with a search for lower electronic states, 2 runs (90 to 95 atoms): 40 to 180 s each on 16 vCPUs (AMD EPYC, Intel Xeon).", "searches for saddles and their ends with a learned potential, and not DFT (95 atoms): 19 s on one shared H100.", "rev-vdW-DF2 force constants of an adsorbate by finite differences in our DFT code (95 atoms): 1,198 s on 16 vCPUs (Intel Xeon)."]}